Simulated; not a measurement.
{"formula": "Ti8PdCu3", "space_group": "P4/mmm", "property": "plasma frequency and Fermi velocity", "method": {"name": "r²SCAN", "program": "The DFT code and BoltzTraP2 26.3.1", "known_error": "In our tests on 28 metals, its plasma frequencies missed the measured ones by 13% in the median and were mostly too high, most of all in the magnets Fe and FeSn, at 1.7 and 2.6 times the measured."}, "notes": ["BoltzTraP2 interpolated the bands from 288 irreducible k-points. The sums over the Fermi surface are at 300 K, without spin–orbit coupling. The plasma frequency is Drude's, unscreened. All electrons are taken to have one mean free path λ, which isn't calculated. Correlations that make electrons heavier are left out."], "structure": {"cell": {"a": 2.927, "c": 21.574}, "sites": [["Ti", "2g", 0, 0, 0.1733], ["Ti", "2g", 0, 0, 0.3327], ["Ti", "2h", 0.5, 0.5, 0.0858], ["Ti", "2h", 0.5, 0.5, 0.4205], ["Pd", "1a", 0, 0, 0], ["Cu", "1b", 0, 0, 0.5], ["Cu", "2h", 0.5, 0.5, 0.2526]], "relaxed_in": "r²SCAN", "starting_structure": "a calculated one, made by putting other elements into a structure from the Materials Project or the Crystallography Open Database and relaxing it with the learned potential PET-OMat"}, "values": {"plasma_frequency_eV": 3.0, "rms_fermi_velocity_1e5_m_per_s": 3.57, "resistivity_times_mean_free_path_1e-16_ohm_m2": 20.6, "lowest_plasma_frequency_eV": 1.93, "highest_plasma_frequency_eV": 3.41, "resistivity_times_mean_free_path_along_best_axis_1e-16_ohm_m2": 15.8, "resistivity_times_mean_free_path_along_worst_axis_1e-16_ohm_m2": 52.4}, "ground_state": {"method": "r²SCAN", "program": "dft", "energy_above_hull_meV_per_atom": 4, "magnetic_order": "none"}, "notes_on_the_results": {"notes": ["The plasma frequency is 3.41 eV in the ab plane and 1.93 along c, with a root mean square of 3.00. On their own k-mesh, these sums have 0.42 states per eV and atom at the Fermi level.", "The resistivity times λ is 15.8 × 10⁻¹⁶ Ω m² in the ab plane and 52.4 along c, with a harmonic mean of 20.6."]}, "run_times": {"this_property": ["r²SCAN single point with band energies (12 atoms, 242 k-points, bands at 63 k-points): 23 s on 4 vCPUs (AMD EPYC).", "r²SCAN single point with band energies, 4 runs (12 atoms, 242 k-points): from 12 s (bands at 135 k-points) to 26 s (bands at 320 k-points) on 16 vCPUs (AMD EPYC), summing to 82 s.", "BoltzTraP2, band interpolation and Boltzmann transport, 3 runs (12 atoms, 9 bands): from 3 s (63 irreducible k-points) to 5 s (288 irreducible k-points) on 4 vCPUs (AMD EPYC), summing to 12 s.", "Together these used 24 vCPU-minutes."]}}